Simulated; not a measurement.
{"formula": "Tl2GeSe3", "space_group": "P-1", "property": "lattice thermal conductivity", "of": {"temperature_K": 600}, "method": {"name": "the phonons' Boltzmann equation with three-phonon, four-phonon and isotope scattering, and wave-like tunnelling between branches, on forces from r²SCAN+rVV10", "program": "The DFT code, phono3py 4.13 and FourPhonon 1.3, with our own scripts for the force constants", "known_error": "In our tests near 300 K, some in PBEsol, crystals that were too anharmonic for this method or had imaginary modes came out at 0.3 to 4 times the measured value."}, "notes": ["The crystal is taken as perfectly ordered, and any mixing of its elements on one kind of site, as in a solid solution, would usually lower the conductivity, and greatly if their masses differ widely.", "An element's sites are numbered in the order in which the structure lists them.", "Wavevectors q are in the reciprocal axes of the conventional cell.", "The vibrations are calculated without spin–orbit coupling, which can shift them with such heavy atoms.", "The remaining notes are on the crystal's structure and ground state.", "The gap in r²SCAN+rVV10 is typically 20 to 30% too narrow, by our tests."], "caution": "Some of these results are doubtful; see the notes after them.", "structure": {"cell": {"a": 6.893, "b": 6.885, "c": 8.728, "alpha": 91.09, "beta": 110.97, "gamma": 113.61}, "sites": [["Tl", "2i", 0.1126, 0.4422, 0.3322], ["Tl", "2i", 0.2503, 0.1778, 0.8938], ["Ge", "2i", 0.4318, 0.0483, 0.3126], ["Se", "2i", 0.2245, 0.9656, 0.4932], ["Se", "2i", 0.2357, 0.7755, 0.0794], ["Se", "2i", 0.4842, 0.6025, 0.7353]], "relaxed_in": "r²SCAN+rVV10", "starting_structure": "a calculated one from the Materials Project"}, "values": {"conductivity_W_per_m_K": null}, "ground_state": {"method": "r²SCAN+rVV10", "program": "dft", "energy_above_hull_meV_per_atom": 0, "magnetic_order": "none"}, "notes_on_the_results": {"notes": ["The conductivity isn't settled, since in displacements as large as thermal motion's at 600 K the cubic forces are 31.0% of the harmonic ones, and we trust force constants of the lattice at rest only up to 30%. The fitted force constants give no imaginary phonon.", "Its phonons' widths are on average 28.8% of their frequencies, counting none as over 100%, where we trust this perturbation theory only up to 8%. Without four-phonon scattering, whose calculated rates are unsure once they are so high, the mean width would be 15.8%. The solution itself came to 0.21 W/(m K), as a mean over directions. That and the figures below may be far off, and count as no values. In our tests, crystals that were too anharmonic mostly came out at 0.4 to 0.9 times their measured conductivities, but CuI at 4 times. The force constants were fitted to the forces in 142 randomly displaced supercells, with Born charges found by perturbation theory with r²SCAN.", "By direction, the solution came to 0.19 W/(m K) along a, 0.20 along b and 0.25 along c, and its principal values are 0.18, 0.19 and 0.27. The lowest lies 26° from the normal to b and c.", "The heat capacity is 1.42 MJ/(m³ K). In displacements as large as classical thermal motion's, the cubic forces are 31% of the harmonic ones. The strongest bonds set that figure, which says little of a loosely held atom. Over all the modes, most of which carry little heat, the phonons' widths are on average 28.8% of their frequencies, and would be 15.8% without four-phonon scattering. Four-phonon collisions make 34% of the scattering of those that carry the heat.", "Half of the heat is carried by phonons below 15 cm⁻¹, and nine tenths below 105, in a spectrum that reaches 311 and whose widest gap runs from 143 to 193. Half is carried by free paths of over 2.5 nm, in modes that hold 0.58% of the heat capacity. Half is carried by phonons that are faster than 1.1 km/s, and half by those that live longer than 1.9 ps. These medians follow whichever modes still carry the heat, so more scattering can raise them.", "By frequency, in steps of 20 cm⁻¹ from zero, the shares of the heat are 64, 12, 6, 4, 3, 4, 2, 0, 0 and 0%, with 5% above 200. By branch, counted from the lowest at each wavevector, the first 6 carry 27, 26, 16, 2, 1 and 1%, and the other 30 together 28%.", "These are the 8 modes with the largest shares of the heat on this mesh of 847 wavevectors, each with its number of equivalent wavevectors, its frequency, speed and lifetime, and their joint share: branch 1 at q = (1/11, 0, 0), ×2, 5 cm⁻¹, 1.7 km/s, 16 ps, 3.4%; branch 2 at q = (0, 1/11, 0), ×2, 7 cm⁻¹, 2.0 km/s, 10 ps, 2.9%; branch 2 at q = (1/11, −1/11, 0), ×2, 8 cm⁻¹, 1.9 km/s, 8.5 ps, 2.2%; branch 3 at q = (0, 1/11, 0), ×2, 11 cm⁻¹, 2.3 km/s, 5.7 ps, 2.1%; branch 2 at q = (0, 0, 1/7), ×2, 7 cm⁻¹, 1.7 km/s, 7.7 ps, 1.9%; branch 1 at q = (1/11, 0, −1/7), ×2, 7 cm⁻¹, 1.7 km/s, 8.2 ps, 1.9%; branch 3 at q = (0, 0, 1/7), ×2, 15 cm⁻¹, 2.4 km/s, 3.3 ps, 1.7%; branch 1 at q = (1/11, −1/11, 0), ×2, 5 cm⁻¹, 1.2 km/s, 16 ps, 1.6%. The modes nearest Γ also stand for the longer waves that the mesh misses, so their shares, and those of the lowest frequencies, depend on the mesh. The four-phonon rates are sampled at random, so the lifetime and share of a mode that is scattered mostly that way can be far off.", "It would be 19% higher without four-phonon scattering, the same with one isotope of each element, and the same by relaxation times. Tunnelling between modes gives 69% of it, or 0.15 W/(m K), which is left out of the shares of the heat above. Our own correction for the longest sound waves, which phono3py's mesh samples poorly, gives 4% of the conductivity. In grains of 100 nm, whose walls scatter every phonon, it is 0.21 W/(m K), or 100% as much. That includes 0.15 W/(m K) of tunnelling, which was calculated again with the walls' scattering added to the modes' widths. Of the heat in those grains, tunnelling aside, half is carried below 15 cm⁻¹ and nine tenths below 108, and the lowest three branches carry 67%. With tunnelling, the conductivity within such a grain is 0.18 W/(m K) along a, 0.20 along b and 0.25 along c. Tunnelling isn't calculated again for the mean values without four-phonon scattering and with one isotope of each element, but is held at 0.15 W/(m K).", "By the fitted force constants, the lowest optical mode at Γ is 26 cm⁻¹, with 86% of its kinetic energy on Tl (59% on Tl1 and 27% on Tl2) and 13% on Se; and the lowest mode of the waves that double the cell, at q = (0, 1/2, 0), is 11 cm⁻¹, with 71% of its kinetic energy on Tl (59% on Tl1 and 12% on Tl2) and 28% on Se (20% on Se3). Under 40 cm⁻¹ the fit can be off by tens of cm⁻¹, and can hide a weak instability. A mode can be low because its atoms are heavy, so these shares needn't show which atom is held most loosely.", "At 600 K its phonons are strongly damped. Heat then also shifts their frequencies, which is left out, and can change the value by a third or more.", "A separate calculation of its harmonic spectrum, by frozen waves, found no imaginary mode at its own wavevectors."]}, "run_times": {"this_property": ["Drawing of randomly displaced supercells: 2 s on 4 vCPUs (AMD EPYC).", "r²SCAN+rVV10 single point, 146 runs: from 6 s (36 atoms, 6 k-points) to 69 s (60 atoms, 12 k-points) on 16 vCPUs, summing to 37 min.", "r²SCAN DFPT permittivity and Born charges with their ground state (12 atoms, 80 k-points, 180-point k-mesh for the density and further k-points of its own for the field's response): 4.5 min on 16 vCPUs (Intel Xeon).", "phono3py and FourPhonon, phonon Boltzmann transport with three-phonon scattering and randomly sampled four-phonon processes, after a fit of force constants to given forces (12 atoms, 847 three-phonon q-points): 6.7 min on 16 vCPUs (Intel Xeon).", "Together these used 13 vCPU-hours."]}}